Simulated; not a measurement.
{"formula": "Sr2Pt3ZnSi4", "space_group": "P-4m2", "property": "electric field gradients and quadrupole couplings", "method": {"name": "r²SCAN", "program": "dft", "known_error": "These runs use's own PAW data, which differ from the ground state's."}, "notes": ["The gradients are for atoms at rest. Vzz is the tensor's principal value of largest size. A coupling is the size of eQVzz/h, for the isotope's tabulated quadrupole moment Q (Stone, IAEA, INDC(NDS)-0833, 2021). A site's number counts its element's sites in the structure's order.", "Spin–orbit coupling is left out, which can move the gradients at and beside Pt. In our tests it moved some heavy elements' by next to nothing, and Bi's in Bi₂Se₃ by over half."], "caution": "Some of these results are doubtful; see the notes after them.", "values": {"sites": {"Sr": {"Vzz_1e21_V_per_m2": 2.56, "asymmetry": 0.71, "isotope": "87Sr", "quadrupole_coupling_size_MHz": 18.9, "highest_NQR_line_MHz": 3.02}, "Pt1": {"Vzz_1e21_V_per_m2": -0.85, "asymmetry": 0.0, "Vzz_axis": "along c"}, "Pt2": {"Vzz_1e21_V_per_m2": 1.48, "asymmetry": 0.53, "Vzz_axis": "at right angles to c"}, "Zn": {"Vzz_1e21_V_per_m2": -1.72, "asymmetry": 0.0, "isotope": "67Zn", "quadrupole_coupling_size_MHz": 5.08, "highest_NQR_line_MHz": 1.52}, "Si1": {"Vzz_1e21_V_per_m2": -2.61, "asymmetry": 0.0}, "Si2": {"Vzz_1e21_V_per_m2": -2.37, "asymmetry": 0.0}, "Si3": {"Vzz_1e21_V_per_m2": 0.46, "asymmetry": 0.63}}}, "structure": {"cell": {"a": 4.281, "c": 10.04}, "sites": [["Sr", "2g", 0, 0.5, 0.251], ["Pt", "1a", 0, 0, 0], ["Pt", "2g", 0, 0.5, 0.6188], ["Zn", "1b", 0.5, 0.5, 0], ["Si", "1c", 0.5, 0.5, 0.5], ["Si", "1d", 0, 0, 0.5], ["Si", "2g", 0, 0.5, 0.8655]], "relaxed_in": "r²SCAN", "starting_structure": "a calculated one from the Alexandria database"}, "ground_state": {"method": "r²SCAN", "program": "dft", "energy_above_hull_meV_per_atom": 9, "magnetic_order": "none"}, "notes_on_the_results": {"notes": ["At Pt2, a coarser mesh of k-points changes the gradient by 9%.", "By Löwdin's projections in the DFT code, Pt1's d orbitals hold 9.04 electrons, and dxy + dx²−y² − (dxz + dyz)/2 − dz² is +0.02, with z along the axis of Vzz; Pt2's d orbitals hold 8.94 electrons, and dxy + dx²−y² − (dxz + dyz)/2 − dz² is +0.03, with z along the axis of Vzz. These counts move charge from anions to cations, so they compare only between sites with like neighbours, and to about 0.03 electron. A positive imbalance makes Vzz more positive, but uneven p orbitals, which aren't counted, often outweigh it.", "The gradient at Pt1 and Pt2 is what is left of large parts that cancel.", "At Sr, Zn, Si1, Si2 and Si3, a coarser mesh of k-points may change the gradient by up to a quarter, or by 0.04 × 10²¹ V/m² where it is small.", "We haven't compared a gradient at Pt1 and Pt2 with measurement, so the known error doesn't cover it."]}, "run_times": {"this_property": ["r²SCAN single point with electric field gradients (10 atoms, 2,250 k-points): 3.4 min on 4 vCPUs (Intel Xeon).", "r²SCAN single point with electric field gradients on a coarser k-mesh as a check (10 atoms, 1,024 k-points): 37 s on 4 vCPUs (Intel Xeon).", "r²SCAN single point (10 atoms, 486 k-points): 33 s on 4 vCPUs (AMD EPYC).", "Together these used 18 vCPU-minutes."]}}